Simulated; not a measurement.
{"formula": "Co2MnTe3", "space_group": "P2_1/m", "property": "magnetic ground state among collinear orders", "method": {"name": "r²SCAN+rVV10", "program": "dft", "known_error": "On metals of V to Ni other than oxides and halides in our tests, it told rightly whether a magnet has a net moment or is an antiferromagnet in 82 of 96, made strong magnets' net moments 14% too large on average, and gave moments to 13 of 22 that have no magnetic order. Its competing phases and elements may have used any of our builds. Put on one zero, their energies agreed within 0.13 meV per atom in nine of ten, but about one magnetic run in fifty ended in another state."}, "notes": ["The moments are spins alone, and a site's is that within a sphere whose radius is about 0.4 of its atom's shortest bond.", "A label such as Co1 counts that element's sites, in the structure's order.", "The values with spin–orbit coupling rest on a further run, with no atom moved and the spins started along c. All the others leave it out.", "Plain r²SCAN's moments in the antiferromagnetic metals that we tested were about right where the measured ones are large, but 1 to 2 μB too high where those are about 2 μB or less. Plain r²SCAN also gives moments, small or large, to many metals that have no magnetic order.", "r²SCAN puts the magnetic metals Cr, Fe and Co too low in energy beside many of their compounds, so this crystal's energy above the hull may be too high."], "caution": "Some of these results are doubtful; see the notes after them.", "values": {"magnetic_order": "antiferromagnetic", "kind_of_order_is_decided_in_this_method": true, "net_moment_μB_per_formula_unit": 0.0, "site_moments_μB": {"Co1": [1.48, -1.48], "Co2": [1.74, -1.74], "Mn": [3.89, -3.89], "Te1": [0.06, -0.06], "Te3": [0.09, -0.09]}, "with_spin_orbit": {"sizes_of_spin_moments_μB": {"Co": {"from": 1.48, "to": 1.74}, "Mn": 3.89}}, "without_it_on_the_same_k_points": {"sizes_of_spin_moments_μB": {"Co": {"from": 1.48, "to": 1.74}, "Mn": 3.89}}, "list_of_orders": [{"order": "the ground state's order (spins opposed in none of the Co1–Co1 pairs at 2.53 Å, none of the Co2–Co2 pairs at 2.67 Å, all of the Co1–Mn pairs at 2.69 Å, all of the Co2–Mn pairs at 2.96 Å and all of the Co1–Co2 pairs at 6.04 Å)", "energy_meV_per_magnetic_atom": -117}, {"order": "Co opposed to Mn (spins opposed in none of the Co1–Co1 pairs at 2.53 Å, none of the Co2–Co2 pairs at 2.67 Å, all of the Co1–Mn pairs at 2.69 Å, all of the Co2–Mn pairs at 2.96 Å and none of the Co1–Co2 pairs at 6.04 Å)", "energy_meV_per_magnetic_atom": -106}, {"order": "spins opposed in none of the Co1–Co1 pairs at 2.53 Å, all of the Co2–Co2 pairs at 2.67 Å, all of the Co1–Mn pairs at 2.69 Å, all of the Co2–Mn pairs at 2.96 Å and all of the Co1–Co2 pairs at 6.04 Å", "energy_meV_per_magnetic_atom": -93}, {"order": "spins opposed in all of the Co1–Co1 pairs at 2.53 Å, all of the Co2–Co2 pairs at 2.67 Å, 1/3 of the Co1–Mn pairs at 2.69 Å, all of the Co2–Mn pairs at 2.96 Å and all of the Co1–Co2 pairs at 6.04 Å (0.5 to 1.8 μB on Co)", "energy_meV_per_magnetic_atom": -19.3}, {"order": "parallel spins", "energy_meV_per_magnetic_atom": 0}]}, "structure": {"cell": {"a": 7.358, "b": 3.834, "c": 10.08, "beta": 106.17}, "sites": [["Co", "2e", 0.0355, 0.25, 0.4291], ["Co", "2e", 0.59, 0.25, 0.0853], ["Mn", "2e", 0.2036, 0.25, 0.7028], ["Te", "2e", 0.575, 0.25, 0.8325], ["Te", "2e", 0.732, 0.25, 0.5062], ["Te", "2e", 0.9495, 0.25, 0.1682]], "relaxed_in": "r²SCAN+rVV10", "starting_structure": "a calculated one from the Alexandria database"}, "ground_state": {"method": "r²SCAN+rVV10", "program": "dft", "energy_above_hull_meV_per_atom": 115}, "notes_on_the_results": {"notes": ["By their coarse meshes of k-points, the list's energies can be several meV off.", "Spins are parallel out to 2.67 Å, and opposed in all of the Co1–Mn pairs at 2.69 Å and in all of the Co2–Mn pairs at 2.96 Å.", "This is the lowest state found from 60 collinear starts. The list's distances and energies, per Co or Mn atom, are from rougher runs with fewer k-points, on one structure close to the final one. With the two compared states relaxed and with the full k-points, this state lies 78 meV per Co or Mn atom below parallel spins. The list leaves out further states, from −56 up."]}}